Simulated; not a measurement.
{"film": "amorphous In–Ga–Zn oxide (In:Ga:Zn = 1:4:1)", "defect": "one F in place of an O", "series": "F atoms in place of O in amorphous In–Ga–Zn oxide (In:Ga:Zn = 1:4:1), from site to site", "method": "Plane-wave PAW DFT in our DFT code, at the one k-point (¼, ¼, ¼) and at the film's own fixed lattice. r²SCAN found the structures, with the middle of a smooth cutoff at 330 eV in the searches and then at 540 eV. HSE06, DD-PBE0 and HISS are single points at those structures, at 510 eV. DD-PBE0 has 1/ε∞ = 0.294 of exact exchange, by the film's calculated ε∞, and HISS is a double range-separated hybrid. An even number of electrons was relaxed without spin, and then tested for a lower magnetic state in r²SCAN, but not in the hybrids. \"HSE06, relaxed\" is no single point, but has each structure converged again in HSE06. At each charge DFT relaxed starting structures about the site. Where a first round of those gave a form of the wanted sort, with an even number of electrons, a learned potential proposed more. The lowest form of that sort was taken, which needn't be the lowest in the cell. Where hops were searched, it then settled, step by step, into any lower minimum that it reaches with its charge kept, either over less than 0.2 eV or, if that minimum is no hop away, by a way no higher than its lowest hop. The film wasn't annealed about it. At +1 it's the ion F⁻ at the chosen O's site, or within 2.5 Å of it. At −1, r²SCAN searched for a form that traps two further electrons on metals, of which one lies within 4.2 Å of that site or of the ion. Where there is none, or the level (+1/−1) lies over the conduction edge, it's a shallow donor as far as this search shows, and any such trap is at most metastable. Its starts had the ion at or beside its site, so that form and level are for an ion that has had no time to diffuse away. Parting into a neutral vacancy and a distant ion is often lower, and is estimated apart, where both were calculated. That adds the vacancy's formation energy to that of the added ion that is its cell's lowest in r²SCAN, with no interaction or barrier. Charge 0 wasn't searched, since all three traps of one electron that we tested gave it to the band in a larger cell. A formation energy has the Fermi level at the same method's conduction edge, counts F from ½F₂ and O from ½O₂ at rest, and has Kumagai and Oba's correction for a charge's images. A level (q/q′) is the Fermi level at which those charges' lowest forms tie. Unless they say otherwise, levels are counted from the same method's conduction edge in the perfect cell, with its atoms at rest, so a positive one is in the band. The valence edge is that cell's highest filled level, and a level under it means that the holes would rather be in the band. Two charges' forms may lie at different places, and what is calculated from both then includes the energy of that move. The edges are from a 2×2×2 mesh through Γ. Electrons that spread over more than a quarter of the atoms are the band's, and give no value. Atoms' charges and spins, lengths and harmonic wavenumbers are r²SCAN's, the last with all but the defect's own atoms held. A free energy adds the ideal gases, those atoms' modes and an O₂'s spin states, less the chosen O's three modes for each O of the film that those atoms include or replace, and no other change in the film's vibrations or edges. To see whether the glass itself had relaxed, each of r²SCAN's forms was undone and relaxed, which can miss a gain. A form one hop away wasn't, and may include one. It's the end of a hop that was recorded, and others may end lower. In, Ga and Zn count as bonded to O, F or N within 2.65, 2.35 and 2.5 Å, and to Cl within 0.35 more. Two anions are bonded within 2.1 Å, or 2.3 with Cl. A metal's count of O leaves out an added O₂. Its bond to O is broken or made if it passes that length by 0.15 Å on both sides. Coordinates are in Å from the middle of the defect's anions, or from the O that has most of a lone hole, as are a form's distances to the chosen site and to other forms. The film's change leaves out any atom that is added or taken out, with its bonds.", "film's_making": "The film is modelled by 8 cubic, periodic and stoichiometric cells of 174 atoms, with no surface and no hydrogen of their own. A learned potential cooled each from a melt, at 10 K/ps from 1,900 to 700 K, at no pressure. r²SCAN relaxed the cells to zero pressure, though a cube keeps a shear stress of about 1 GPa, and aged them: it put a vacancy (neutral, and +2) or a proton at each O, or a hydride beside each metal atom, relaxed, undid that and relaxed again, and kept any form that was over 0.04 eV lower with no O–O or metal–metal bond. A wider search can still find lower ones. A sputtered or ALD film isn't made so, and its structure may differ.", "known_errors": "At 30 sites of ten such defects in three compositions, r²SCAN's search was repeated with up to twice the starts and other random shakes. Of their 55 forms, 51 kept their energy within 0.05 eV. The other four differed by 0.3 to 0.5 eV (20 to 35% of r²SCAN's mean gap), two each way, so a search can miss a lower form. The two that fell were among the five traps beside F or Cl, so the level (+1/−1) may well be too high, there by 0.15 eV. In cells four times as large, relaxed again in r²SCAN at the lower cutoff and with no new search, 55 formation energies moved by 0.13 eV, and 39 levels by 0.12 (root mean squares; both about 9% of that gap). Those of charged added O, of two holes and of two trapped electrons moved by up to 0.5. At the same structures, 16 r²SCAN levels differed in VASP by 0.04 eV, and 47 formation energies by 0.08 (root mean squares; 3 and 6% of that gap). From each method's conduction edge, 27 two-electron levels of added O, and of N, F or Cl in an O's place, lay on average 0.60 eV higher in r²SCAN than in the RPA with G₀W₀'s edge, and 0.42 higher in HSE06 (20 and 14% of G₀W₀'s gap). DD-PBE0's and HISS's differed from the RPA's by 2 and 4% of it (root mean squares).", "lab_check": "No energy or level of this defect in an amorphous film was compared with a measurement, so those and their trends with composition are unchecked. In crystals, the enthalpies of making ZnF₂ and GaF₃ from their metals' oxides and F₂, with O₂ given off, were compared with measured ones, at 298 K and with r²SCAN's harmonic modes. HSE06's were 2.5% off (0.05 eV for each F; a root mean square), within our bar of 0.2 eV, r²SCAN's and DD-PBE0's 3%, and HISS's 6%. In crystalline In₂O₃ and ZnO, r²SCAN's search found no form that traps further electrons. That agrees with measured films of In₂O₃ and (Mg,Zn)O, in which F is a shallow donor, though most of their F gives no carrier. HSE06's gap of amorphous InGaZnO₄ is 21% under measured ones, and DD-PBE0's and HISS's are 8 to 9% over.", "cell": {"atoms": "In12 Ga48 Zn12 O102", "side_Å": 13.08, "film's_density_g/cm³": 5.53}, "site": "cell 6, site 145 (Ga3), an O that was chosen at random, apart from its cell's others", "that_O_in_the_perfect_film": {"its_metals_(and_how_many_O_each_has)": "Ga at 1.80 Å (4 O), Ga at 1.81 Å (4 O), Ga at 2.03 Å (6 O)", "Bader_charge_e": -1.3, "electron's_potential_energy_over_the_mean_at_O_eV": 0.23, "atoms_within_3.5_Å_of_it_xyz": "O 0.00 0.00 0.00; Ga 1.25 0.78 -1.04; Ga -0.31 -1.79 -0.08; Ga -1.97 0.48 0.09; O -2.06 -1.33 -0.59; O -1.46 2.02 1.10; O -1.98 -0.35 2.06; O 1.71 2.45 -0.40; O 1.83 -0.34 -2.43; O 1.14 -2.79 -0.64; O 0.35 1.84 -2.44; O -2.50 1.37 -1.54; O 3.22 0.34 0.28; O -0.76 -2.97 1.30"}, "cell's_gap_eV": {"r²SCAN": 1.68, "HSE06": 2.82, "DD-PBE0": 3.96, "HISS": 3.75, "HSE06, relaxed": 2.9}, "calculated_static_permittivity_in_the_correction": 11.9, "charges": [{"charge": "+1", "starting_structures": "21, of which 1 went to another place or bonding", "it_is": "a fluoride ion", "its_anions": [{"atom": "F", "its_metals_(and_how_many_O_each_has)": "Ga at 1.88 Å (3 O), Ga at 1.89 Å (4 O)", "Bader_charge_e": -0.77}], "from_the_chosen_site_Å": 0.53, "film's_change": {"furthest_move": "O by 0.35 Å"}, "atoms_within_3.5_Å_xyz": "F 0.00 0.00 0.00; Ga -0.72 -1.71 -0.28; Ga 1.07 0.93 -1.25; O -2.27 -0.99 -0.95; Ga -2.73 0.65 -0.10; O 2.78 0.55 -0.05; O -1.83 2.04 0.81; O 0.71 -2.67 -0.86; O 1.21 2.61 -0.53; O 1.38 -0.28 -2.63; O -2.49 -0.24 1.78; O -0.04 1.90 -2.57; O -1.27 -2.84 1.07", "its_own_atoms'_wavenumbers_cm⁻¹": [505, 329, 192], "formation_energy_eV": {"r²SCAN": -0.69, "HSE06": -0.43, "DD-PBE0": 0.03, "HISS": -0.08, "HSE06, relaxed": -0.4}, "of_which_the_images'_correction_in_r²SCAN_eV": 0.14, "to_add_for_a_free_energy_eV": {"against": "1 bar of F₂ and 0.2 bar of O₂", "100 °C": -0.06, "250 °C": -0.09, "400 °C": -0.12}}, {"charge": "−1", "starting_structures": "41, of which 24 shared their charge with a band, or had no bond to hold it", "it_is": "a fluoride ion, with two electrons trapped near it", "its_anions": [{"atom": "F", "its_metals_(and_how_many_O_each_has)": "Ga at 1.90 Å (4 O), In at 2.20 Å (5 O)", "Bader_charge_e": -0.79}], "trapped_electrons": {"of_the_highest_filled_level": "Ga with 3 O has 23% (and gains 0.65 e), Ga with 4 O has 19% (and gains 0.54 e)", "closest_of_those_metals": "Ga–Ga at 2.53 Å, against 3.15 in the perfect film"}, "from_the_chosen_site_Å": 3.43, "film's_change": {"furthest_move": "O by 0.92 Å", "move_over_0.5_Å": "2 O", "bonds_broken": "1 Ga–O", "bonds_made": "1 In–O"}, "atoms_within_3.5_Å_xyz": "F 0.00 0.00 0.00; Ga 1.29 -0.27 -1.37; In 0.69 -1.40 1.56; O 0.13 1.21 -2.11; O 2.09 -1.48 -0.09; O 1.06 0.53 2.37; Ga -0.57 1.45 2.21; O -1.16 -2.16 1.18; Ga -0.19 2.64 -0.91; O -0.35 2.76 0.96; O -1.97 0.28 2.31; Ga -1.88 1.06 -2.48; O 1.06 -1.46 -2.81; O 2.95 0.55 -1.77", "its_own_atoms'_wavenumbers_cm⁻¹": [434, 365, 167], "trapped_electrons'_Kohn–Sham_level_from_the_conduction_edge_eV": {"r²SCAN": -1.16, "HSE06": -1.86, "DD-PBE0": -2.89, "HISS": -2.49, "HSE06, relaxed": -1.88}, "formation_energy_eV": {"r²SCAN": 0.46, "HSE06": 0.42, "DD-PBE0": 0.0, "HISS": 0.3, "HSE06, relaxed": 0.39}, "of_which_the_images'_correction_in_r²SCAN_eV": 0.1, "to_add_for_a_free_energy_eV": {"against": "1 bar of F₂ and 0.2 bar of O₂", "100 °C": -0.07}}], "between_the_charges'_forms_in_r²SCAN_Å": {"+1 and −1": 2.9}, "levels_from_the_conduction_edge_eV": {"(+1/−1)": {"r²SCAN": 0.58, "HSE06": 0.43, "DD-PBE0": -0.01, "HISS": 0.19, "HSE06, relaxed": 0.4}}, "stablest_of_these_charges_at_the_conduction_edge,_before_any_hop": {"r²SCAN": "+1", "HSE06": "+1", "DD-PBE0": "−1", "HISS": "+1", "HSE06, relaxed": "+1"}, "those_methods_agree_on_it": false, "formation_energy_of_this_site's_bare_vacancy,_before_any_settling_elsewhere,_by_charge_eV": {"+2": {"r²SCAN": 4.82, "HSE06": 5.37, "DD-PBE0": 6.49, "HISS": 6.74, "HSE06, relaxed": 5.44}, "0": {"r²SCAN": 3.31, "HSE06": 3.11, "DD-PBE0": 3.19, "HISS": 3.43, "HSE06, relaxed": 3.08}}, "energy_of_filling_it_from_½F₂,_with_electrons_at_the_conduction_edge_eV": {"from charge 0 to +1": {"r²SCAN": -4.0, "HSE06": -3.54, "DD-PBE0": -3.16, "HISS": -3.51, "HSE06, relaxed": -3.48}, "from charge +2 to +1": {"r²SCAN": -5.51, "HSE06": -5.8, "DD-PBE0": -6.47, "HISS": -6.82, "HSE06, relaxed": -5.84}}, "if_it_parts_into_that_vacancy_and_a_distant_ion": {"added_ions_compared_in_this_cell": 2, "formation_energy_of_the_lowest_at_−1_eV": {"r²SCAN": -3.83, "HSE06": -3.81, "DD-PBE0": -4.35, "HISS": -4.43, "HSE06, relaxed": -3.84}, "its_sum_with_the_neutral_vacancy's_eV": {"r²SCAN": -0.52, "HSE06": -0.7, "DD-PBE0": -1.17, "HISS": -1.0, "HSE06, relaxed": -0.76}, "that_sum_over_the_searched_form_at_−1_eV": {"r²SCAN": -0.99, "HSE06": -1.12, "DD-PBE0": -1.17, "HISS": -1.3, "HSE06, relaxed": -1.15}, "level_(+1/−1)_with_that_sum,_from_the_conduction_edge_eV": {"r²SCAN": 0.08, "HSE06": -0.14, "DD-PBE0": -0.6, "HISS": -0.46, "HSE06, relaxed": -0.18}}, "notes": ["At charge −1 the ion lies 3.4 Å from its site, so that form may be better seen as an added ion near a neutral vacancy.", "In r²SCAN, HSE06, HISS and relaxed HSE06 it's a shallow donor here, unless the ion can leave its site behind, and this form at −1 is at most metastable."], "note_on_the_runs": "A run of rough relaxations has up to four, with the time of all and the steps of the longest.", "run_times": ["rough r²SCAN relaxations of a search, in our DFT code, 28 runs (174 atoms): 77 to 3,142 s each on 4 vCPUs (AMD EPYC, Intel Xeon).", "relaxations with a learned potential, and not DFT (174 atoms): 6 s on one shared H100.", "r²SCAN relaxation and single point, in our DFT code, 3 runs (174 atoms): 212 to 720 s each on 8 vCPUs (AMD EPYC, Intel Xeon).", "single points in HSE06, DD-PBE0, HISS, with the search for lower states, in our DFT code, 2 runs (174 atoms): 43 to 53 s each on one H100.", "HSE06 relaxation and single point, in our DFT code, 2 runs (174 atoms): 24 to 25 s each on one H100.", "r²SCAN force constants by finite differences, in our DFT code, 3 runs (174 atoms): 204 to 609 s each on 8 vCPUs (AMD EPYC, Intel Xeon).", "the molecule F₂ in each method, with its modes, in our DFT code (2 atoms): 341 s on 8 vCPUs (Intel Xeon).", "the molecule O₂ in each method, in our DFT code (2 atoms): 68 s on one H200.", "single points in HSE06, DD-PBE0, HISS, with the search for lower states, in our DFT code (174 atoms): 970 s on 16 vCPUs (AMD EPYC).", "HSE06 relaxation and single point, in our DFT code (174 atoms): 1,206 s on 16 vCPUs (Intel Xeon).", "single points in r²SCAN, HSE06, DD-PBE0, HISS, with the search for lower states, in our DFT code (174 atoms): 3,591 s on 32 vCPUs (AMD EPYC).", "single points in HSE06, with the search for lower states, in our DFT code (174 atoms): 40 s on one H100."]}